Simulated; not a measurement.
{"formula": "CeAm5N6", "space_group": "C2/m", "property": "plasma frequency and Fermi velocity", "method": {"name": "r²SCAN", "program": "The DFT code and BoltzTraP2 26.3.1", "known_error": "In our tests on 28 metals, its plasma frequencies missed the measured ones by 13% in the median and were mostly too high, most of all in the magnets Fe and FeSn, at 1.7 and 2.6 times the measured."}, "notes": ["BoltzTraP2 interpolated the bands from 2431 irreducible k-points. The sums over the Fermi surface are at 300 K, without spin–orbit coupling. The plasma frequency is Drude's, unscreened. All electrons are taken to have one mean free path λ, which isn't calculated. Correlations that make electrons heavier are left out.", "In reality an actinide's 5f bands are much changed by spin–orbit coupling and by correlation, which are left out, so these figures are only a rough guide wherever those bands reach the Fermi level.", "These are the figures of the magnetic order that is given, and can change much with that order.", "Where Ce's 4f states lie at the Fermi level, their correlation can make the real velocity and plasma frequency far lower.", "The remaining notes are on the crystal's structure and ground state.", "Nearly all the compounds of Am from which the hull is built are copies of like elements' compounds, so a missing competing phase is likelier than usual.", "r²SCAN leaves the 4f electron of trivalent Ce at the Fermi level, which can make an insulator a metal. A partly filled 4f shell has several states in r²SCAN, and a calculation can end in one that is up to 0.1 eV per atom above the lowest.", "A partly filled 5f shell has several states in r²SCAN, and a calculation can end in one that is up to 0.1 eV per atom above the lowest, with another gap and another ranking of the magnetic orders. In our tests, r²SCAN's volumes for metals with moments on americium ran from 4 to 15% too large. In our tests against measurement, r²SCAN bound trivalent americium too weakly, by about 0.8 eV for each Am atom, and tetravalent by 0.4. So it can make americium divalent where it really isn't.", "The ground state's moments on americium are the spins alone, without the orbital moments that spin–orbit coupling brings. In trivalent americium, the usual kind, the orbital moment cancels the spin, so americium may really have no moment.", "DFT can miss strong correlation in the 5f bands of americium, so the real states at the Fermi level may be quite different.", "r²SCAN can give a metal moments that are too large, or that the real one lacks, and can choose the wrong order."], "caution": "The crystal's structure or ground state is in some doubt; see the notes after the results.", "structure": {"cell": {"a": 6.143, "b": 10.641, "c": 6.15, "beta": 109.39}, "sites": [["Ce", "2a", 0, 0, 0], ["Am", "2d", 0, 0.5, 0.5], ["Am", "4g", 0, 0.3334, 0], ["Am", "4h", 0, 0.1681, 0.5], ["N", "4i", 0.2465, 0, 0.749], ["N", "8j", 0.2476, 0.1661, 0.246]], "relaxed_in": "r²SCAN", "starting_structure": "a guess, made by putting other elements into another crystal's structure, with its cell estimated from like compounds, by learned potentials and a fit to DFT's volumes"}, "values": {"plasma_frequency_eV": 1.36, "rms_fermi_velocity_1e5_m_per_s": 1.31, "resistivity_times_mean_free_path_1e-16_ohm_m2": 37.7, "lowest_plasma_frequency_eV": 1.27, "highest_plasma_frequency_eV": 1.44, "resistivity_times_mean_free_path_along_best_axis_1e-16_ohm_m2": 35.2, "resistivity_times_mean_free_path_along_worst_axis_1e-16_ohm_m2": 43.0, "spin_polarisation_of_current_percent": 100}, "ground_state": {"method": "r²SCAN", "program": "dft", "energy_above_hull_meV_per_atom": 3, "magnetic_order": "ferromagnetic"}, "notes_on_the_results": {"notes": ["The plasma frequency is 1.44 eV at 9° from [101], 1.36 along b and 1.27 at 9° from [10−1], with a root mean square of 1.36.", "The resistivity times λ is 35.2 × 10⁻¹⁶ Ω m² at 13° from [101], 35.9 along b and 43.0 at 13° from [10−1], with a harmonic mean of 37.7.", "The mean plasma frequency is 1.36 eV for the majority spin and 0.01 eV for the minority spin, which add in squares. In these sums the two spins have 0.65 and 0.00 states per eV and atom. With one relaxation time, the current's spin polarisation is 100%, in favour of the majority spin.", "The remaining notes are on the crystal's structure and ground state.", "Spin–orbit coupling takes the ground state's density of states at the Fermi level from 0.70 to 1.18 per eV per atom. So large a change may come from a sharp peak, and is then unreliable."]}, "run_times": {"this_property": ["r²SCAN single point with band energies, 15 runs (12 atoms, 8×8×8 k-mesh, spin-polarised): from 2.5 min to 6.2 min (both of those: bands at 320 k-points) on 16 vCPUs, summing to 75 min.", "BoltzTraP2, band interpolation and Boltzmann transport, 4 runs (12 atoms): from 8 s (21 bands, 129 irreducible k-points) to 39 s (22 bands, 2,431 irreducible k-points) on 4 vCPUs, summing to 69 s.", "Together these used 20 vCPU-hours."]}}